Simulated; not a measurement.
{"formula": "Sr3PtGa3", "space_group": "C2/m", "property": "orbital make-up of the electronic states", "method": {"name": "r²SCAN, with Löwdin's projections of the states", "program": "our DFT code", "known_error": "In our tests on 61 crystals, our DFT code and VASP agreed within 0.05 eV on a centre and 1 point on a share nine times in ten, but another choice of orbitals often changes a share by 10 to 60% of itself, and typically moves a centre by 0.1 eV, or by 0.3 for an early metal's d and 0.7 for a metal's p."}, "notes": ["Our DFT code projects the states on free atoms' orbitals, made orthogonal by Löwdin's method, and our own script averages over energy, so counts and shares are approximate.", "A shell's centre is the mean energy of the middle 80% of its filled states, over all its element's atoms, and its marks are the means around their 10% and 90% points. Its count includes its share of the bonds, so a formally empty shell has one too.", "Energies are from the Fermi level, and states are counted down to −12 eV, or −17 for Ga 4s and Ga 4p. A shell may have gaps between its marks, so its centre is a mean and needn't be a level. Weight in a distant band can pull a mark far out, and the centre too.", "Densities of states are of both spins, and are converged to about 5%, except beside narrow peaks and in dips. Those at the Fermi level are averaged over about 0.1 eV, so beside a steep edge they take in its tail.", "The rest of the states lies in shells that aren't named, such as most elements' outer s, or in no orbital, as between the atoms. Most metals' empty p shells aren't projected on, so their neighbours' counts and shares take in part of that weight.", "The empty d shell of Sr is projected on for the shares, and not for the counts.", "The d shell of Sr is wide enough to take in part of the neighbours' states, so its weight at the Fermi level can be too high.", "These states are calculated without spin–orbit coupling, which would split Pt 5d."], "caution": "The crystal's structure or ground state is in some doubt; see the notes after the results.", "structure": {"cell": {"a": 11.827, "b": 4.442, "c": 15.473, "beta": 109.4}, "sites": [["Sr", "4i", 0.0157, 0, 0.387], ["Sr", "4i", 0.1092, 0, 0.922], ["Sr", "4i", 0.2436, 0, 0.2347], ["Pt", "4i", 0.271, 0, 0.6131], ["Ga", "4i", 0.3144, 0, 0.4586], ["Ga", "4i", 0.4017, 0, 0.9227], ["Ga", "4i", 0.4558, 0, 0.7632]], "relaxed_in": "r²SCAN", "starting_structure": "a calculated one from the Alexandria database"}, "values": {"filled_shells": {"Pt 5d": {"electrons_per_atom": 9.2, "centre_eV": -3.33, "lower_mark_eV": -4.6, "upper_mark_eV": -2.2}, "Ga 4s": {"electrons_per_atom": 1.5, "centre_eV": -5.99, "lower_mark_eV": -7.9, "upper_mark_eV": -2.2}, "Ga 4p": {"electrons_per_atom": 2.7, "centre_eV": -1.83, "lower_mark_eV": -5.1, "upper_mark_eV": -0.3}}, "states_at_the_fermi_level_per_eV_per_atom": 0.48, "mean_states_per_eV_per_atom_in_ranges_from_the_fermi_level": {"−1.5 to 0 eV": 0.58, "−0.3 to 0 eV": 0.57, "0 to 0.3 eV": 0.6, "0 to 1.5 eV": 0.59}, "shares_at_the_fermi_level_percent": {"Ga 4p": 51, "Sr 4d": 33, "Pt 5d": 6, "Ga 4s": 2, "the rest": 8}, "states_at_the_fermi_level_per_eV_per_atom_of_its_element": {"Sr 4d": 0.37, "Pt 5d": 0.21, "Ga 4s": 0.024, "Ga 4p": 0.57}}, "ground_state": {"method": "r²SCAN", "program": "our DFT code", "energy_above_hull_meV_per_atom": 39, "magnetic_order": "antiferromagnetic"}, "notes_on_the_results": {"notes": ["Within 1.5 eV of the Fermi level the density of states, per eV and atom and averaged over about 0.1 eV, is highest (0.77) at +1.25 eV. Within 1.5 eV of the Fermi level it is lowest (0.38) at the lower end of that range.", "The remaining notes are on the crystal's structure and ground state.", "Only some starts reach its moments, and DFT often gives such a metal moments that the real one lacks, so this one's may not be real."]}, "run_times": {"this_property": ["Our DFT code, r²SCAN single point with density of states, 4 runs (28 atoms, 90 k-points, 440-point k-mesh for the density of states, spin-polarised): 10 to 13 min each on 16 vCPUs (Intel Xeon), summing to 46 min.", "Of these, the runs added for the analysis of the shells (methods run: r²SCAN) used 6.8 vCPU-hours.", "Of these, the runs added for the analysis of the Fermi level (methods run: r²SCAN) used 5.6 vCPU-hours.", "A calculation may also rest on runs that weren't added for it."]}}